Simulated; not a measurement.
{"formula": "VAgAu2", "space_group": "P4/mmm", "property": "plasma frequency and Fermi velocity", "method": {"name": "r²SCAN", "program": "The DFT code and BoltzTraP2 26.3.1", "known_error": "In our tests on 28 metals, its plasma frequencies missed the measured ones by 13% in the median and were mostly too high, most of all in the magnets Fe and FeSn, at 1.7 and 2.6 times the measured."}, "notes": ["BoltzTraP2 interpolated the bands from 160 irreducible k-points. The sums over the Fermi surface are at 300 K, without spin–orbit coupling. The plasma frequency is Drude's, unscreened. All electrons are taken to have one mean free path λ, which isn't calculated. Correlations that make electrons heavier are left out.", "These are the figures of the magnetic order that is given, and can change much with that order.", "The remaining notes are on the crystal's structure and ground state.", "r²SCAN can give a metal moments that are too large, or that the real one lacks, and can choose the wrong order."], "structure": {"cell": {"a": 2.898, "c": 7.974}, "sites": [["V", "1a", 0, 0, 0], ["Ag", "1b", 0, 0, 0.5], ["Au", "2h", 0.5, 0.5, 0.2362]], "relaxed_in": "r²SCAN", "starting_structure": "a calculated one from the Alexandria database"}, "values": {"plasma_frequency_eV": 4.55, "rms_fermi_velocity_1e5_m_per_s": 5.73, "resistivity_times_mean_free_path_1e-16_ohm_m2": 14.5, "lowest_plasma_frequency_eV": 3.89, "highest_plasma_frequency_eV": 4.85, "resistivity_times_mean_free_path_along_best_axis_1e-16_ohm_m2": 13.0, "resistivity_times_mean_free_path_along_worst_axis_1e-16_ohm_m2": 18.7}, "ground_state": {"method": "r²SCAN", "program": "dft", "energy_above_hull_meV_per_atom": 1, "magnetic_order": "antiferromagnetic"}, "notes_on_the_results": {"notes": ["The plasma frequency is 4.85 eV in the ab plane and 3.89 along c, with a root mean square of 4.55. On their own k-mesh, these sums have 0.40 states per eV and atom at the Fermi level.", "The resistivity times λ is 13.0 × 10⁻¹⁶ Ω m² in the ab plane and 18.7 along c, with a harmonic mean of 14.5."]}, "run_times": {"this_property": ["r²SCAN single point with band energies, 3 runs (8 atoms, 648 k-points, spin-polarised): from 9 s (bands at 65 k-points) to 39 s (bands at 320 k-points) on 16 vCPUs, summing to 64 s.", "BoltzTraP2, band interpolation and Boltzmann transport, 2 runs (8 atoms, 14 bands): 9 s (65 irreducible k-points) and 10 s (160 irreducible k-points) on 4 vCPUs (AMD EPYC).", "Together these used 18 vCPU-minutes."]}}